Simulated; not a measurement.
{"formula": "Mg3CoPd12", "space_group": "P4/mmm", "property": "relaxed structure and formation energy", "method": {"name": "r²SCAN", "program": "dft", "known_error": "On magnetic metals in our tests, it missed measured formation enthalpies by 0.08 eV per atom and volumes by 2% on average. Its competing phases and elements may have used any of our builds. Put on one zero, their energies agreed within 0.13 meV per atom in nine of ten, but about one magnetic run in fifty ended in another state."}, "notes": ["A learned potential took the relaxation's first steps, and DFT finished it. No distortion of lower symmetry was looked for, except any that an order of spins or orbitals brings, so the crystal may be unstable against one.", "The hull is built from a list of measured and predicted phases of these elements, in the same method. Most of those were relaxed by a learned potential and then loosely by DFT, which in a few left the potential's cell as it was.", "In our tests the cohesive energies of 22 transition metals missed by 0.4 eV per atom on average, and a compound carries its elements' errors in proportion.", "The states at the Fermi level are averaged over about 0.1 eV.", "A label such as Mg1 counts that element's sites, in the structure's order.", "Our list of phases has no other structure of this formula, so none was compared.", "r²SCAN puts the magnetic metals Cr, Fe and Co too low in energy beside many of their compounds, so one that has been made can seem unstable, most of all where that element is among its competing phases. In our tests, the formation energies of CoSb, Co₂P, Zr₂Co, HfCo₂, FeGe, FeSi and Cr₃Si lay about 0.1 to 0.2 eV per atom above measured ones, but those of Pt's alloys with Cr or Fe (CrPt₃, FePt, FePt₃ and Fe₃Pt) lay about as far below.", "r²SCAN can give a metal moments that are too large, or that the real one lacks, and can choose the wrong order."], "caution": "Some of these results are doubtful; see the notes after them.", "values": {"formation_energy_eV_per_atom": -0.342, "energy_above_hull_meV_per_atom": 22, "cohesive_energy_eV_per_atom": 4.03, "band_gap_eV": 0.0, "states_at_fermi_level_per_eV_per_atom": 0.94, "unenhanced_sommerfeld_coefficient_mJ_per_K2_per_mol_of_atoms": 2.23, "density_g_per_cm3": 9.78, "volume_Å3_per_atom": 14.95, "magnetic_order": "antiferromagnetic", "kind_of_order_is_decided_in_this_method": true, "net_moment_μB_per_formula_unit": 0.0, "dimensions_of_bonding": 3, "is_polar": false, "nearest_neighbours_Å": {"Co–Pd": 2.71, "Pd–Pd": 2.71, "Mg–Pd": 2.76}, "neighbours": {"Mg1 and Mg2": "12 Pd at 2.76 to 2.79 Å [cuboctahedron]", "Co": "12 Pd (8 at 2.71 and 4 at 2.76 Å) [cuboctahedron]", "Pd1, Pd3 and Pd4": "4 Mg at 2.76 to 2.79 Å and 8 Pd at 2.76 to 2.79 Å [cuboctahedron]", "Pd2": "8 Pd at 2.71 Å and 4 Co at 2.76 Å [cuboctahedron]", "Pd5": "2 Co at 2.71 Å, 8 Pd (2 at 2.71, 4 at 2.76 and 2 at 2.78 Å) and 2 Mg at 2.79 Å [cuboctahedron]"}, "shortest_distances_of_other_pairs_Å": {"Mg–Co": 3.87, "Mg–Mg": 3.91, "Co–Co": 3.91}, "lowest_mixture_of_other_formulas": [{"formula": "MgPd5", "space_group": "Cmmm", "share_of_atoms": 0.562, "formation_energy_eV_per_atom": -0.334, "structure_is_from": "Alexandria"}, {"formula": "MgPd3", "space_group": "I4/mmm", "share_of_atoms": 0.375, "formation_energy_eV_per_atom": -0.471, "structure_is_from": "the Materials Project"}, {"formula": "Co", "share_of_atoms": 0.062}], "energy_above_that_mixture_meV_per_atom": 22}, "structure": {"cell": {"a": 3.907, "c": 15.671}, "sites": [["Mg", "1a", 0, 0, 0], ["Mg", "2g", 0, 0, 0.2533], ["Co", "1b", 0, 0, 0.5], ["Pd", "1c", 0.5, 0.5, 0], ["Pd", "1d", 0.5, 0.5, 0.5], ["Pd", "2h", 0.5, 0.5, 0.2535], ["Pd", "4i", 0, 0.5, 0.1268], ["Pd", "4i", 0, 0.5, 0.3802]], "relaxed_in": "r²SCAN", "before_relaxation": {"source": "a calculated one from the Alexandria database", "space_group": "P4/mmm", "cell": {"a": 3.945, "c": 15.767}, "sites": [["Mg", "1a", 0, 0, 0], ["Mg", "2g", 0, 0, 0.2527], ["Co", "1b", 0, 0, 0.5], ["Pd", "1c", 0.5, 0.5, 0], ["Pd", "1d", 0.5, 0.5, 0.5], ["Pd", "2h", 0.5, 0.5, 0.254], ["Pd", "4i", 0, 0.5, 0.1269], ["Pd", "4i", 0, 0.5, 0.3813]]}}, "notes_on_the_results": {"notes": ["The formation energy is relative to hcp Mg, ferromagnetic fcc Co (lower in r²SCAN than its usual form) and fcc Pd (ferromagnetic in r²SCAN, unlike the real metal; the moments lower that metal by about 10 meV per Pd atom).", "In its magnetic order, a distortion strains the crystal by up to 0.2%, which is averaged out in the structure that is given."]}, "run_times": {"relaxation_and_ground_state": ["The learned potential PET-OMat, first guess at the structure, which DFT may not use (16 atoms): 8 s on 4 vCPUs (AMD EPYC).", "r²SCAN single point (16 atoms, 32 k-points, spin-polarised): 10 min on 4 vCPUs (Intel Xeon).", "r²SCAN relaxation, 2 runs (spin-polarised, 5 steps): 30 s (16 atoms, 196 k-points) and 2.3 min (32 atoms, 80 k-points) on 16 vCPUs (Intel Xeon).", "r²SCAN single point, 3 runs (16 atoms, light settings): from 28 s (243 k-points) to 75 s (200 k-points, spin-polarised) on 4 vCPUs (Intel Xeon), summing to 2.7 min.", "r²SCAN single point, 10 runs (spin-polarised): from 12 s (16 atoms, 243 k-points, light settings) to 4.4 min (32 atoms, 432 k-points) on 16 vCPUs (Intel Xeon), summing to 13 min.", "r²SCAN single point with band energies (32 atoms, 432 k-points, bands at 112 k-points, spin-polarised): 6.2 min on 16 vCPUs (Intel Xeon).", "Together these used 6.6 vCPU-hours."]}}